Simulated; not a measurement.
{"formula": "LaTi(PO4)2", "space_group": "C2", "property": "lattice thermal conductivity", "of": {"temperature_K": 300}, "method": {"name": "the phonons' Boltzmann equation with three-phonon, four-phonon and isotope scattering but none by spins, and wave-like tunnelling between branches, on forces from r²SCAN+U", "program": "The DFT code, phono3py 4.13 and FourPhonon 1.3, with our own scripts for the force constants", "known_error": "In our test of r²SCAN near 300 K on 44 crystals that are bonded in three dimensions, it lay typically 13% above single crystals' measured values and 50% above polycrystals', and one in ten was off by a factor of 2. None of those was a metal or a magnet, or held hydrogen."}, "notes": ["The crystal is taken as perfectly ordered, and any mixing of its elements on one kind of site, as in a solid solution, would usually lower the conductivity, and greatly if their masses differ widely.", "The conductivity is a mean over directions, for the perfect lattice as it is at 0 K, whether or not that survives to this temperature.", "The force constants were fitted to the forces in 70 randomly displaced supercells, with Born charges found by perturbation theory with PBEsol+U, on the crystal as relaxed in that, with a U of 4 eV on Ti.", "The strongest bonds set the cubic forces' share, which says little of a loosely held atom.", "The carriers' medians are weighted by the heat that each mode carries, and that of the free path needn't be the product of the other two. These medians follow whichever modes still carry the heat, so more scattering can raise them.", "Branches are counted from the lowest at each wavevector.", "The phonons' mesh has 630 wavevectors, and a listed mode's share of the heat is that of all its equivalent wavevectors together. The modes nearest Γ also stand for the longer waves that the mesh misses, so their shares, and those of the lowest frequencies, depend on the mesh.", "Tunnelling between branches is in the conductivity, and is left out of the shares of the heat and of the medians.", "The heat capacity and the diffusivity too are the vibrations' alone.", "Wavevectors q are in the reciprocal axes of the conventional cell.", "The remaining notes are on the crystal's structure and ground state.", "r²SCAN+U can choose the wrong magnetic order, or give one to a crystal that really has none.", "A U can give moments to a compound with one d electron that really has none, as it does the metal SrVO₃, and VO₂, whose ions really pair."], "structure": {"cell": {"a": 8.006, "b": 5.265, "c": 7.361, "beta": 93.81}, "sites": [["La", "2a", 0, 0, 0], ["Ti", "2b", 0, 0.9575, 0.5], ["P", "4c", 0.1325, 0.4532, 0.2735], ["O", "4c", 0.0076, 0.2316, 0.2935], ["O", "4c", 0.0427, 0.7129, 0.2741], ["O", "4c", 0.2026, 0.4109, 0.0858], ["O", "4c", 0.2371, 0.9418, 0.5677]], "relaxed_in": "r²SCAN+U (U = 1.4 eV on Ti)", "starting_structure": "a calculated one from the Alexandria database"}, "values": {"conductivity_W_per_m_K": 2.9, "conductivity_by_axis_W_per_m_K": {"a": 2.4, "b": 3.5, "c": 2.8}, "isotopically_pure_conductivity_W_per_m_K": 2.9, "conductivity_in_100_nm_grains_W_per_m_K": 2.3, "conductivity_by_axis_within_one_100_nm_grain_W_per_m_K": {"a": 2.0, "b": 2.9, "c": 2.0}, "frequency_below_which_heat_is_carried_in_100_nm_grains_cm-1": {"50%": 80, "90%": 335}, "percent_of_heat_by_the_lowest_three_branches_in_100_nm_grains": 59, "lattice_thermal_diffusivity_mm2_per_s": 1.3, "isochoric_heat_capacity_MJ_per_m3_K": 2.13, "heat_carriers": {"median_free_path_nm": 13, "median_speed_km_per_s": 2.9, "median_lifetime_ps": 4.2, "percent_of_heat_capacity_that_carries_half_the_heat": 0.96}, "frequency_below_which_heat_is_carried_cm-1": {"50%": 66, "90%": 296}, "percent_of_heat_by_frequency_cm-1": {"0 to 50": 38, "50 to 100": 28, "100 to 150": 9, "150 to 200": 7, "200 to 250": 5, "250 to 300": 3, "300 to 350": 2, "350 to 400": 1, "400 to 450": 2, "over 450": 5}, "percent_of_heat_by_branch": {"1": 21, "2": 24, "3": 22, "4": 4, "5": 3, "6": 2, "7 to 36": 24}, "modes_that_carry_the_most_heat": [{"branch": 3, "at": "q = (0, 0, 1/7)", "equivalent_wavevectors": 2, "frequency_cm-1": 41, "speed_km_per_s": 6.1, "lifetime_ps": 26, "percent_of_heat": 4.9}, {"branch": 2, "at": "q = (0, 1/9, 0)", "equivalent_wavevectors": 2, "frequency_cm-1": 31, "speed_km_per_s": 4.3, "lifetime_ps": 22, "percent_of_heat": 2.4}, {"branch": 1, "at": "q = (0, 0, 1/7)", "equivalent_wavevectors": 2, "frequency_cm-1": 22, "speed_km_per_s": 3.7, "lifetime_ps": 33, "percent_of_heat": 2.3}, {"branch": 3, "at": "q = (0, 1/9, 0)", "equivalent_wavevectors": 2, "frequency_cm-1": 48, "speed_km_per_s": 6.4, "lifetime_ps": 9.7, "percent_of_heat": 2.3}, {"branch": 3, "at": "q = (1/5, 0, 0)", "equivalent_wavevectors": 2, "frequency_cm-1": 42, "speed_km_per_s": 5.1, "lifetime_ps": 12, "percent_of_heat": 2.1}, {"branch": 1, "at": "q = (0, 1/9, 1/7)", "equivalent_wavevectors": 4, "frequency_cm-1": 28, "speed_km_per_s": 3.1, "lifetime_ps": 22, "percent_of_heat": 2.1}, {"branch": 1, "at": "q = (1/5, 1/9, 0)", "equivalent_wavevectors": 4, "frequency_cm-1": 33, "speed_km_per_s": 3.0, "lifetime_ps": 20, "percent_of_heat": 2.0}, {"branch": 3, "at": "q = (1/5, 1/9, 0)", "equivalent_wavevectors": 4, "frequency_cm-1": 62, "speed_km_per_s": 5.7, "lifetime_ps": 4.8, "percent_of_heat": 1.7}], "heat_capacity_weighted_anharmonic_linewidth_percent_of_frequency": 2.6, "cubic_forces_at_classical_thermal_displacements_percent_of_harmonic": 13, "four_phonon_percent_of_heat_carrying_phonons_scattering": 10, "tunnelling_percent_of_conductivity": 11}, "ground_state": {"method": "r²SCAN+U", "program": "dft", "energy_above_hull_meV_per_atom": 25, "magnetic_order": "antiferromagnetic"}, "notes_on_the_results": {"notes": ["The forces are those of the antiferromagnetic state that was calculated, at 0 K. Its spins or orbitals then have less symmetry than the crystal, so the fit averages the force constants over their domains, and misses the harmonic forces by 0.3%. Heat that the spins carry is left out, and so is their scattering of phonons. That scattering would lower the lattice's part, above all where the spins are disordered. In our test at 300 K, MnF₂, MnO and MnTe, and NiO and Fe₂O₃ with a U, came out at 0.7 to 1.4 times their measured conductivities, but Cr₂O₃ at 3.4 times.", "The conductivity would be 11% higher without four-phonon scattering, and unchanged in the relaxation-time approximation.", "Our own correction for the longest sound waves, which phono3py's mesh samples poorly, gives 13% of the conductivity.", "The grains' walls are taken to scatter every phonon. The conductivity in grains includes 0.32 W/(m K) of tunnelling, which was calculated again with the walls' scattering added to the modes' widths. The values by axis within one grain include tunnelling.", "Tunnelling isn't calculated again for the mean values without four-phonon scattering and with one isotope of each element, but is held at 0.32 W/(m K).", "By the fitted force constants, the lowest optical mode at Γ is 95 cm⁻¹, moving the atoms mostly along a, with 61% of its kinetic energy on La, 19% on O and 13% on Ti; and the lowest mode of the waves that double the cell, at q = (1, 0, 1/2), is 54 cm⁻¹, moving the atoms mostly along b, with 72% of its kinetic energy on La and 23% on O. A mode can be low because its atoms are heavy, so these shares needn't show which atom is held most loosely.", "A separate calculation of its harmonic spectrum, by frozen waves, found no imaginary mode at its own wavevectors."]}, "run_times": {"this_property": ["Drawing of randomly displaced supercells: 2 s on 4 vCPUs (Intel Xeon).", "r²SCAN+U single point, 74 runs (spin-polarised): from 15 s (72 atoms, 4 k-points) to 81 s (120 atoms, 6 k-points) on 16 vCPUs, summing to 47 min.", "PBEsol+U single point, 3 runs (24 atoms, spin-polarised): from 11 s (36 k-points) to 28 s (128 k-points) on 16 vCPUs (AMD EPYC), summing to 51 s.", "PBEsol+U single point, 2 runs (24 atoms, 16 k-points, spin-polarised, light settings): 13 to 20 s each on 4 vCPUs (AMD EPYC).", "PBEsol+U search for the lowest filling of the orbitals, 2 runs (24 atoms, 12 k-points, spin-polarised, light settings): 16 to 63 s each on 4 vCPUs (AMD EPYC).", "PBEsol+U relaxation (24 atoms, 36 k-points, spin-polarised, 7 steps): 26 s on 16 vCPUs (AMD EPYC).", "PBEsol+U single point with band energies, 3 runs (24 atoms, 128 k-points, spin-polarised): from 29 s (bands at 15 k-points) to 59 s (bands at 133 k-points) on 16 vCPUs (AMD EPYC), summing to 2.0 min.", "PBEsol+U DFPT permittivity and Born charges with their ground state (24 atoms, 36 k-points, further k-points of its own for the field's response, spin-polarised): 65 s on 16 vCPUs (AMD EPYC).", "phono3py and FourPhonon, phonon Boltzmann transport with three-phonon scattering and randomly sampled four-phonon processes, after a fit of force constants to given forces (12 atoms, 630 three-phonon q-points): 7.5 min on 16 vCPUs (AMD EPYC).", "Together these used 16 vCPU-hours."]}}